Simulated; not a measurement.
{"formula": "MoO2(OH)2·H2O", "space_group": "Pc", "property": "band gap", "method": {"name": "HSE06, without phonons or spin–orbit coupling, but for the values that name the coupling", "program": "dft", "known_error": "In our tests on 25 oxides of early transition metals to which it gave 2 to 4 eV, HSE06 missed the measured gap, mostly an edge of absorption, by 0.4 eV on average, and was usually too wide."}, "notes": ["HSE06's band edges were sought on its k-mesh, at points where the ground state's bands lie at or near their edges, and where its own levels pointed to a narrower gap. So a place that symmetry doesn't fix is usually taken from those bands, and is only rough.", "Coordinates of k are in the reciprocal axes of the conventional cell."], "caution": "The crystal's structure or ground state is in some doubt; see the notes after the results.", "values": {"band_gap_eV": 3.94, "gap_type": "indirect", "valence_top_at": "zone-boundary point k = (0.5, 0.5, 0)", "conduction_bottom_at": "near k = (0, 0.05, 0)", "least_direct_gap_eV": 4.0, "least_direct_gap_at": "near k = (0.5, 0.05, 0)", "band_gap_with_spin_orbit_eV": 3.92}, "structure": {"cell": {"a": 6.501, "b": 3.972, "c": 7.843, "beta": 103.36}, "sites": [["Mo", "2a", 0, 0.0473, 0], ["O", "2a", 0.0082, 0.479, 0.026], ["O", "2a", 0.2876, 0.037, 0.5986], ["O", "2a", 0.548, 0.4636, 0.1917], ["O", "2a", 0.7117, 0.079, 0.4832], ["O", "2a", 0.9881, 0.005, 0.7777], ["H", "2a", 0.3838, 0.1658, 0.1232], ["H", "2a", 0.4473, 0.3593, 0.7043], ["H", "2a", 0.6128, 0.3681, 0.307], ["H", "2a", 0.6777, 0.2232, 0.5746]], "relaxed_in": "r²SCAN+rVV10", "starting_structure": "a calculated one from the Alexandria database"}, "ground_state": {"method": "r²SCAN+rVV10", "program": "dft", "energy_above_hull_meV_per_atom": 50, "band_gap_eV": 2.94, "magnetic_order": "none"}, "notes_on_the_results": {"notes": ["The gap with spin–orbit coupling is HSE06's, less the 0.02 eV that the coupling takes from the gap in r²SCAN on this structure.", "The remaining notes are on the crystal's structure and ground state.", "The crystal lies 50 meV per atom above another structure of this formula, one from the Materials Project in space group P2_1/c."]}, "run_times": {"this_property": ["HSE06 single point with band energies (20 atoms, 50 k-points, bands at 8 k-points): 34 s on 16 vCPUs (Intel Xeon).", "r²SCAN single point (20 atoms, 48 k-points): 8 s on 4 vCPUs (Intel Xeon).", "r²SCAN single point (20 atoms, 200 k-points): 14 s on 16 vCPUs (Intel Xeon).", "r²SCAN single point with band energies (20 atoms, 48 k-points, bands at 121 k-points): 9 s on 16 vCPUs (Intel Xeon).", "r²SCAN single point with band energies (20 atoms, 48 k-points, bands at 36 k-points): 24 s on 4 vCPUs (Intel Xeon).", "r²SCAN+SOC single point with band energies (20 atoms, 48 k-points, with a search for the band edges over many further k-points): 29 s on 16 vCPUs (Intel Xeon).", "Together these used 25 vCPU-minutes.", "Of these, the runs added for a study of the band edges with spin–orbit coupling (methods run: r²SCAN, r²SCAN+SOC) used 16 vCPU-minutes.", "A calculation may also rest on runs that weren't added for it."]}}